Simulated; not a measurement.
{"formula": "Pr3SbO7", "space_group": "Cmcm", "property": "relaxed structure and formation energy", "method": {"name": "r²SCAN", "program": "our DFT code", "known_error": "On compounds of trivalent lanthanides with 4f in the core in our tests, it missed measured volumes by 1.5% and five formation enthalpies by 0.1 eV per atom on average. Its competing phases and elements may have used any of our builds. Put on one zero, their energies agreed within 0.13 meV per atom in nine of ten, but about one magnetic run in fifty ended in another state."}, "notes": ["The values with spin–orbit coupling rest on a further run, with no atom moved. All the others leave it out.", "The hull is built from a list of measured and predicted phases of these elements, in the same method. Most of those were relaxed by a learned potential and then loosely by DFT, which in a few left the potential's cell as it was.", "A label such as Pr1 counts that element's sites, in the structure's order.", "The formation energy is relative to double hcp Pr, rhombohedral Sb and O₂ molecules.", "The relaxed crystal is itself among the listed phases, one from the Materials Project.", "Pr is calculated as trivalent, with its 4f electrons held in the core, so their moment and levels are left out. Its PAW file is pslibrary's, regenerated with an added f projector that was set by agreement with VASP.", "Holding 4f in the core leaves false steps in formation energy from one lanthanide to the next. In our tests against measurement, and relative to La₂O₃, the sesquioxides in plain r²SCAN are bound too weakly by 0.4 eV for each Pr, 0.25 for Nd and 0.1 for Sm, and too strongly by up to 0.1 for Tb to Er and 0.2 for Tm. Gd's and Lu's, with 4f in the valence, are 0.15 and 0.2 too weak on that scale. The steps are smaller in alloys. The energy above the hull mostly cancels these steps. A frozen 4f shell overstates the lanthanides' contraction. In our r²SCAN tests against measured cells, insulators' volumes were typically 2% too large with Pr or Nd and 1 to 2% too small with Dy to Tm, against 0.5% too large with Y, La or Lu. Pr's filled 4f level can really lie above the anions' bands, and narrow the gap greatly. Pr₂O₃'s measured optical gap is 3.9 eV (quoted by Boust et al., arXiv:2110.00400), while in our test HSE06 gave 5.3 with Pr's 4f shell frozen.", "The gap in r²SCAN is usually too narrow, unless a real 4f level lies inside it.", "Its values with spin–orbit coupling are our DFT code's without it, plus the changes that VASP finds in r²SCAN, since our DFT code can't add it with our PAW files that hold 4f electrons in the core."], "caution": "Some of these results are doubtful; see the notes after them.", "structure": {"cell": {"a": 11.05, "b": 7.595, "c": 7.716}, "sites": [["Pr", "4a", 0, 0, 0], ["Pr", "8g", 0.226, 0.2959, 0.25], ["Sb", "4b", 0, 0.5, 0], ["O", "4c", 0, 0.4221, 0.25], ["O", "8g", 0.1314, 0.0219, 0.25], ["O", "16h", 0.125, 0.3158, 0.5346]], "relaxed_in": "r²SCAN", "before_relaxation": {"source": "a calculated one from the Materials Project", "space_group": "Cmcm", "cell": {"a": 11.029, "b": 7.585, "c": 7.708}, "sites": [["Pr", "4a", 0, 0, 0], ["Pr", "8g", 0.2263, 0.2949, 0.25], ["Sb", "4b", 0, 0.5, 0], ["O", "4c", 0, 0.4222, 0.25], ["O", "8g", 0.1315, 0.0213, 0.25], ["O", "16h", 0.1252, 0.3153, 0.5344]]}}, "values": {"formation_energy_eV_per_atom": -3.061, "energy_above_hull_meV_per_atom": 0, "band_gap_eV": 3.58, "gap_is_direct": false, "least_direct_gap_eV": 3.86, "density_g_per_cm3": 6.73, "volume_Å3_per_atom": 14.72, "magnetic_order_without_4f_moments": "none", "formation_energy_with_spin_orbit_eV_per_atom": -3.052, "band_gap_with_spin_orbit_eV": 3.57, "least_direct_gap_with_spin_orbit_eV": 3.83, "dimensions_of_bonding": 3, "is_polar": false, "nearest_neighbours_Å": {"Sb–O": 1.98, "Pr–O": 2.33}, "neighbours": {"Pr1": "8 O (4 at 2.42 and 4 at 2.78 Å) [distorted PrO₈ cube]", "Pr2": "7 O at 2.33 to 2.68 Å [distorted PrO₇ pentagonal bipyramid; 2 more O at 3.56 Å]", "Sb": "6 O (4 at 1.98 and 2 at 2.02 Å) [SbO₆ octahedron, angles 86 to 94°]", "O1": "2 Sb at 2.02 Å (146° apart) and 2 Pr at 2.68 Å", "O2": "4 Pr (2 at 2.33 and 2 at 2.42 Å)", "O3": "1 Sb at 1.98 Å and 3 Pr (1 at 2.47, 1 at 2.49 and 1 at 2.78 Å)"}, "shortest_distances_of_other_pairs_Å": {"Pr–Sb": 3.52, "Pr–Pr": 3.83, "Sb–Sb": 3.86}, "lowest_mixture_of_other_formulas": [{"formula": "PrSbO4", "space_group": "P2_1/c", "share_of_atoms": 0.545, "formation_energy_eV_per_atom": -2.529, "structure_is_from": "the Materials Project"}, {"formula": "Pr2O3", "space_group": "Ia-3", "share_of_atoms": 0.455, "formation_energy_eV_per_atom": -3.548, "structure_is_from": "the Materials Project"}], "energy_above_that_mixture_meV_per_atom": -69}, "notes_on_the_results": {"notes": ["A learned potential took the relaxation's first steps, and DFT finished it. Its relaxation looked for no distortion of lower symmetry, except any that an order of spins or orbitals brings. A separate calculation of its harmonic phonons, in the same method, gave an imaginary mode. That may mean that the crystal would distort at 0 K. These values are for the structure as given.", "Through its 8 O, Pr1 shares edges with 10 Pr and 2 Sb. Through its 7 O, Pr2 shares edges with 6 Pr and 2 Sb, and corners with 3 Pr and 2 Sb. Through its 6 O, Sb shares edges with 6 Pr, and corners with 4 Pr and 2 Sb (Sb–O–Sb 146°).", "Another structure of this formula, in space group Cmcm too, is level with the crystal, and its volume is about 2% larger.", "No moments survive from a start with parallel spins.", "The band gap is indirect, from the zone-boundary point k = (1, 0, 0) to Γ. The least direct gap lies at Γ. Here k is in the reciprocal axes of the conventional cell.", "In VASP's r²SCAN, the gap with spin–orbit coupling is 3.57 eV, against 3.57 eV without it."]}, "run_times": {"relaxation_and_ground_state": ["The learned potential PET-OMat, first guess at the structure, which DFT may not use (22 atoms): 8 s on 4 vCPUs (Intel Xeon).", "Our DFT code, r²SCAN single point, 2 runs (22 atoms): 24 s (128 k-points) and 25 s (36 k-points, spin-polarised) on 4 vCPUs (AMD EPYC).", "Our DFT code, r²SCAN relaxation (22 atoms, 36 k-points, 6 steps): 8 s on 16 vCPUs (AMD EPYC).", "Our DFT code, r²SCAN single point with band energies (22 atoms, 36 k-points, bands at 55 k-points): 10 s on 16 vCPUs (AMD EPYC).", "Our DFT code, r²SCAN single point with band energies (22 atoms, 36 k-points, bands at 8 k-points): 15 s on 4 vCPUs (AMD EPYC)."]}}